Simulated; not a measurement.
{"formula": "InVF3", "space_group": "Pm-3m", "property": "electronic permittivity and Born charges", "method": {"name": "HSE06 perturbation theory, with the ions held, on the structure from r²SCAN+U (U = 1 eV on V), in its magnetic order", "program": "dft", "known_error": "In our tests of HSE06 on 15 magnetic insulators, beside four in which it gave no value or didn't finish, the electronic permittivity was typically 6% from the measured one, and no crystal's mean error was much over 10%, except in two compounds of Eu, whose values were 20 and 51% too high."}, "notes": ["The indices and the reflectance, at normal incidence, hold well below the gap and above the vibrations, and the polarisability is by Clausius and Mossotti's relation.", "Tensors have x along a and y in the plane of a and b, and a Born tensor is that of the atom at its site's listed position, with a row for each direction of the field.", "The structure's stability wasn't tested in HSE06.", "The remaining notes are on the crystal's structure and ground state.", "In our tests on five chlorides and bromides, the gap in r²SCAN with a U was up to 1.5 eV too narrow. We have tested no fluoride, whose gap may be several eV too narrow.", "r²SCAN+U can choose the wrong magnetic order, or give one to a crystal that really has none."], "caution": "Some of these results are doubtful; see the notes after them.", "structure": {"cell": {"a": 4.187}, "sites": [["In", "1a", 0, 0, 0], ["V", "1b", 0.5, 0.5, 0.5], ["F", "3c", 0, 0.5, 0.5]], "relaxed_in": "r²SCAN+U (U = 1 eV on V)", "starting_structure": "a calculated one from the Alexandria database"}, "values": {"electronic_permittivity": 3.55, "refractive_index": 1.88, "principal_refractive_indices": [1.884, 1.884, 1.884], "birefringence": 0.0, "reflectance_below_the_gap": 0.094, "electronic_polarisability_Å3_per_formula_unit": 8.05, "electronic_permittivity_tensor": [[3.55, 0, 0], [0, 3.55, 0], [0, 0, 3.55]], "born_charges_e": [{"site": "In", "mean": 2.08}, {"site": "V", "mean": 2.28}, {"site": "F", "mean": -1.45, "tensor": [[-1.7, 0, 0], [0, -1.33, 0], [0, 0, -1.33]]}]}, "ground_state": {"method": "r²SCAN+U", "program": "dft", "energy_above_hull_meV_per_atom": 61, "magnetic_order": "antiferromagnetic"}, "notes_on_the_results": {"notes": ["Where the gap without exact exchange is narrow or closed, as it is here, HSE06's electronic permittivity can be far off."]}, "run_times": {"this_property": ["HSE06 single point (10 atoms, 4×4×4 k-mesh, spin-polarised): 22 s on 16 vCPUs (Intel Xeon).", "HSE06 DFPT permittivity and Born charges with their ground state (10 atoms, 4×4×4 k-mesh, further k-points of its own for the field's response, spin-polarised): 3.4 min on 32 vCPUs (Intel Xeon).", "Together these used 1.9 vCPU-hours."]}}